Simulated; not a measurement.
{"formula": "Ba8RhAgAu2", "space_group": "P2/m", "property": "plasma frequency and Fermi velocity", "method": {"name": "r²SCAN", "program": "The DFT code and BoltzTraP2 26.3.1", "known_error": "In our tests on 28 metals, its plasma frequencies missed the measured ones by 13% in the median and were mostly too high, most of all in the magnets Fe and FeSn, at 1.7 and 2.6 times the measured."}, "notes": ["BoltzTraP2 interpolated the bands from 292 irreducible k-points. The sums over the Fermi surface are at 300 K, without spin–orbit coupling. The plasma frequency is Drude's, unscreened. All electrons are taken to have one mean free path λ, which isn't calculated. Correlations that make electrons heavier are left out."], "structure": {"cell": {"a": 7.655, "b": 9.627, "c": 7.755, "beta": 90.29}, "sites": [["Ba", "2m", 0.2716, 0, 0.703], ["Ba", "2n", 0.2922, 0.5, 0.6817], ["Ba", "4o", 0.2078, 0.2307, 0.1838], ["Rh", "1a", 0, 0, 0], ["Ag", "1b", 0, 0.5, 0], ["Au", "2l", 0.5, 0.2442, 0.5]], "relaxed_in": "r²SCAN", "starting_structure": "a calculated one from the Alexandria database"}, "values": {"plasma_frequency_eV": 1.95, "rms_fermi_velocity_1e5_m_per_s": 3.33, "resistivity_times_mean_free_path_1e-16_ohm_m2": 45.2, "lowest_plasma_frequency_eV": 1.9, "highest_plasma_frequency_eV": 2.02, "resistivity_times_mean_free_path_along_best_axis_1e-16_ohm_m2": 42.1, "resistivity_times_mean_free_path_along_worst_axis_1e-16_ohm_m2": 50.0}, "ground_state": {"method": "r²SCAN", "program": "dft", "energy_above_hull_meV_per_atom": 12, "magnetic_order": "none"}, "notes_on_the_results": {"notes": ["The plasma frequency is 2.02 eV along [10−1], 1.93 along [101] and 1.90 along b, with a root mean square of 1.95. On their own k-mesh, these sums have 0.63 states per eV and atom at the Fermi level.", "The resistivity times λ is 42.1 × 10⁻¹⁶ Ω m² at 11° from [10−1], 44.1 at 12° from [101] and 50.0 along b, with a harmonic mean of 45.2."]}, "run_times": {"this_property": ["r²SCAN single point with band energies, 5 runs (12 atoms, 90 k-points): from 20 s (bands at 50 k-points) to 44 s (bands at 320 k-points) on 16 vCPUs (AMD EPYC), summing to 2.6 min.", "BoltzTraP2, band interpolation and Boltzmann transport, 3 runs (12 atoms): from 3 s (8 bands, 50 irreducible k-points) to 3 s (7 bands, 292 irreducible k-points) on 4 vCPUs (AMD EPYC), summing to 9 s.", "Together these used 42 vCPU-minutes."]}}